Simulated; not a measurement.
{"formula": "BaCa2Mg2Sn2", "space_group": "R-3m", "property": "optical response and colour of a metal", "method": {"name": "r²SCAN", "program": "dft", "known_error": "In our tests on 21 metals, its reflectance near 633 nm missed the measured one by 4 percentage points in the median, but by 19 to 28 in copper, TiN and AuAl₂, and in an earlier test by 38 in VN."}, "notes": ["The spectrum is that of independent particles, without local fields or spin–orbit coupling. The free electrons' damping isn't calculated, but taken as 0.1 eV. The transitions between bands are smeared by 0.1 eV, and their lifetimes, which would smooth peaks and dips, are left out.", "A reflectance is a flat surface's at normal incidence, and the colour is that of its mirror reflection in daylight. They and ε are means over polarisations. The film is free-standing and has that mean ε, and the sunlight is AM1.5G. The sphere is far smaller than the wavelength, and a value for a range is a mean over photon energy.", "The lowest plasmon is taken as the first energy at which ε₁ rises through zero with an ε₂ under 2, or under 5 if that zero is sharp. The strongest peak of energy loss can lie far higher. Over 8 eV ε₁ often grazes zero, so the plasmon can be many eV wide, and another zero could have counted. Its energy hasn't been tested against measurement."], "structure": {"cell": {"a": 5.084, "c": 29.204}, "sites": [["Ba", "3a", 0, 0, 0], ["Ca", "6c", 0, 0, 0.1384], ["Mg", "6c", 0, 0, 0.4334], ["Sn", "6c", 0, 0, 0.2526]], "relaxed_in": "r²SCAN", "starting_structure": "a calculated one from the Alexandria database"}, "values": {"unscreened_plasma_energy_of_free_electrons_eV": 1.99, "least_unscreened_plasma_energy_over_polarisations_eV": 1.63, "polarisation_of_plasmon_and_onset": "across c", "lowest_plasmon_eV": 10.71, "interband_onset_eV": 0.44, "reflectance_percent": {"450 nm": 55, "550 nm": 51, "633 nm": 47, "650 nm": 47}, "permittivity_at_633_nm": {"ε1": 14, "ε2": 20}, "interband_ε2": {"0.5 eV": 2.3, "0.75 eV": 7.6, "1 eV": 12, "1.25 eV": 11, "1.5 eV": 13, "2 eV": 20, "3 eV": 14, "5 eV": 6.8}, "colour_CIELAB": {"L*": 77, "a*": -5, "b*": -5, "C*": 7}, "sunlight_absorbed_by_an_opaque_piece_percent": 53, "daylight_through_a_10_nm_film_percent": 19, "width_of_hyperbolic_range_eV": 0.0, "absorption_of_a_small_sphere_in_water_um2_per_um3": {"400 to 700 nm": 12, "700 to 1350 nm": 3.6}, "mean_interband_ε2_from_800_to_2500_nm": 9.7}, "ground_state": {"method": "r²SCAN", "program": "dft", "energy_above_hull_meV_per_atom": 87, "magnetic_order": "none"}, "notes_on_the_results": {"notes": ["The free electrons' plasma energy is 1.99 eV (2.2 across c and 1.6 along c). The plasmon is given for light polarised across c, where the crystal conducts best. That polarisation's ε₁ first rises through zero at 0.43 eV, but with an ε₂ of 6.3 that is too damped to count as a plasmon. The lowest zero that is sharp, or has little loss, is the plasmon at 10.71 eV.", "Up to 8 eV, the mean ε₂ of the transitions between bands has local peaks of 29 at 2.4 eV and 6.8 at 5.0 eV. For light polarised across c, the ε₂ of the transitions between bands first reaches 1 at 0.44 eV. A clear window, in which it stays under 1 just above the plasmon, is looked for only where the plasmon lies under 5 eV.", "At 633 nm, by axis, ε is 16 + 25i across c and 7.7 + 11i along c. Depending on the polarisation, it reflects 52% across c and 37% along c, a contrast of 15 points.", "The absorption of a small sphere of it in water has no strong, clear peak between 0.5 and 5 eV, but rises to 88 μm² per μm³ by 5 eV. The sphere's plasmon needs ε₁ near −3.5 and a small ε₂.", "From 4.25 eV to 4.96 eV, ε₁ is negative for one polarisation and positive for another, and that is the widest of several such stretches. But to count as hyperbolic it has to be larger in size than ε₂ in both, and no such range is 0.05 eV wide. Within that stretch it comes nearest at 4.68 eV, where ε is −2.6 + 4.4i across c and 3.1 + 6.1i along c."]}, "run_times": {"this_property": ["r²SCAN single point with independent-particle optics (7 atoms, 338 k-points, 169-point k-mesh for the optics, 114 bands, k·p interpolation between the k-points): 56 s on 4 vCPUs (AMD EPYC)."]}}